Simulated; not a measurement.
{"material": "amorphous SiO₂/largely crystalline HfO₂ with an oxide layer of 50% Ca and 50% Zr", "family": "dipole layers between amorphous silica and largely crystalline hafnia", "design": {"dopant": "Zr", "codopant": "Ca", "share": 50}, "added_cations_1e14_per_cm2": {"Ca": 3.63, "Zr": 3.63}, "method": "Learned potentials made this structure. NEP89 quenched the two films, and PET-MAD relaxed them, and then, with every mass set to 25 u, melted the middle of the stack at 5000 K, held it at 3200 K for 4.5 ps, cooled it to 1400 K in 9 ps and then to 100 K, and relaxed it. r²SCAN in our DFT code at 500 eV (PAW, Γ point, dipole correction) then relaxed it for up to 12 steps, towards 0.12 eV/Å. Atoms tagged 0 stayed where the potentials put them, and those tagged 2 moved as one body. The undoped stacks' and crystalline oxides' values were calculated beforehand in our DFT code, with the same PAW files. A threshold shift is the vacuum step of a blank, which is the same stack with a layer of HfO₂, less this stack's.", "check_against_measurements": {"summary": "This method missed its check against measured shifts twice. At first, against the stack with no layer, only three of La, Al, Y, Mg and Sc had the right sign, where four were asked. The blank was brought in after that, and Ti, Ta, Sr and three lanthanides were tried, the last with Y standing in for them in the melt. Differences between layers were then 0.32 V off (root mean square), where 0.25 was allowed and predicting no change gives 0.44. Against the blank, ten of the 11 shifts were too negative, and two of the three measured as positive weren't reproduced. The most negative shift was about twice the largest reported for it, and for the four new elements with negative measured shifts, differences were no better than predicting none. So the check supports a large change's direction, and not its size. Most measured doses are unknown, and two values are inferred from abstracts. The other elements, and the gap, thickness and energy, are unchecked.", "properties": {"threshold shift": {"bar": "missed, with differences between layers 0.32 V off, where 0.25 was allowed and predicting no change gives 0.44, and two of three measured positive shifts not reproduced", "least_change_taken_as_resolved": "0.75 V"}}}, "limits": "There is no silicon channel, gate metal or fixed charge, and the layer was put at the interface by hand. The potentials have no explicit long-range electrostatics. PET-MAD's energies favour large dipoles more than r²SCAN's do, so it probably exaggerates differences between layers. The slab's free faces can set its gap. The melt's height is fixed by an assumed volume for each oxide, which the added thickness mostly repeats.", "zero_of_the_shifts": "The blank only adds HfO₂ to HfO₂, which should shift nothing, yet its vacuum step lies 0.26 ± 0.05 V from that of the stack with no layer, for an unknown cause. So the zero of these shifts is unsure by about that much, and those from the blank were mostly more negative than the measured ones.", "cells": 127, "threshold_shift_V": {"mean": -0.482, "standard_error": 0.075}, "added_thickness_angstrom": {"mean": 2.334, "standard_error": 0.022}, "slab_gap_r2SCAN_plus_HSE06_opening_eV": {"mean": 4.949, "standard_error": 0.053}, "energy_per_cation_from_crystalline_oxide_eV": {"mean": -0.205, "standard_error": 0.03}, "single_cells_shifts_V": [0.07, -0.5, -1.55, -1.16, -0.11, 0.08, 0.06, -0.54, -0.29, 0.27, -0.49, -1.93, -0.0, -0.4, -0.26, -0.14, -1.18, -0.93, -1.08, -0.11, -0.02, -0.64, 0.07, -0.59, -0.66, -0.37, -1.17, 1.24, -0.53, 0.24, -1.73, -0.18, -0.98, -0.16, 0.17, -1.55, -1.58, 0.25, -2.35, 0.41, -0.45, -0.48, 0.47, 0.48, -0.27, 0.25, 0.62, -0.59, -0.37, -0.84, -0.26, -0.12, 0.29, 0.54, -0.39, -1.92, -1.7, 0.8, -0.56, -0.7, -1.05, -0.03, -1.14, -0.7, 0.76, -0.57, 0.47, -0.9, 0.67, 1.11, 0.04, -0.26, -0.25, -0.78, -1.01, -0.33, -2.62, -2.01, -0.79, -1.03, -0.07, -1.94, -0.63, -0.57, -0.17, 0.08, 0.19, 0.19, -0.55, -0.34, -0.27, -0.82, 0.56, 0.1, 0.4, 0.33, 1.4, -1.88, -3.12, -2.62, -2.37, -1.07, -0.61, -1.09, 0.05, -0.55, -0.56, -0.04, 0.84, -0.98, -0.43, -1.71, -0.15, -0.2, -0.72, -0.33, -1.31, -0.25, 0.68, -1.07, -0.42, 1.37, -1.7, -0.94, 0.26, -0.64, -1.57], "report": "Means over 127 cells, each ± its standard error. Learned potentials melted, quenched and relaxed them, and r²SCAN relaxed their middles further.\nLeft out: 1 because an atom of the melt reached an outer face.\nThreshold shift from the blank: −0.48 ± 0.07 V. Single cells scatter by 0.84 V, with quartiles of −0.96, −0.40 and +0.06 V.\nThat is a dipole of −0.18 ± 0.03 D for each added cation, counted positive where the hafnia's side is positive.\nFrom the stack with no layer, the shift would be −0.21 ± 0.09 V. The check against measurements didn't settle which zero is better.\nFormal ionic charges on the same atoms, with no electronic screening, would give −0.59 ± 0.29 V from the blank.\nIn 4 of the cells, HSE06 at fixed atoms moves the shift by −0.02 ± 0.02 V. That isn't included.\nNo measured shift was compared for Ca.\nNo measured shift was compared for Zr.\nCa: effective coordination number 4.7, with Ca–O bonds of 2.34 Å. Of its oxygens, 53% also bind Si and 49% Hf. Its depths have a standard deviation of 2.1 Å.\nZr: effective coordination number 5.1, with Zr–O bonds of 2.07 Å. Of its oxygens, 36% also bind Si and 60% Hf. Its depths have a standard deviation of 1.7 Å.\nAgainst the stack with no layer, Si–O–Si bridges change by −2.1 ± 0.2 a cell, and oxygens on just one Si by +4.5 ± 0.4. Against the blank, whose HfO₂ itself opens about two bridges, they change by −0.1 ± 0.2 and +0.4 ± 0.4.\nThickness added to the stack with no layer: +2.33 ± 0.02 Å. The melt was held 2.36 Å taller, by an assumed 32.5 Å³ for each added cation with its oxygen, so this thickness mostly repeats an input.\nGap of the whole slab: 4.95 ± 0.05 eV, against 5.09 in the blank. It is r²SCAN's mean of 3.86 eV, plus the 1.09 eV that HSE06 adds in 4 of the cells.\nIn r²SCAN the highest filled state lies 94% on O, with 31% in the two unmelted outer layers. In r²SCAN the lowest empty state lies 43% on O, 32% on Hf, 19% on Zr, with 43% in the two unmelted outer layers. A state's shares are as our DFT code divides it among the atoms, and another division would give other shares.\nEnergy to take in a cation from CaO (space group 225, relaxed in r²SCAN in VASP) and ZrO₂ (space group 14, relaxed in r²SCAN in VASP): −0.20 ± 0.03 eV. It includes what the fast quench leaves in the glass.\nr²SCAN's root mean square force on the melted atoms was 0.19 eV/Å before it relaxed them. The largest force left in a cell has a median of 0.09 eV/Å, and is at most 0.96.", "run_times": ["melt and quench of 2 cells with the learned potential PET-MAD, 64 runs (164 atoms): 1,963 to 5,732 s each on 4 vCPUs (AMD EPYC, Intel Xeon).", "r²SCAN relaxation in our DFT code, 127 runs (164 atoms): 104 to 916 s each on 16 vCPUs (AMD EPYC, Intel Xeon).", "HSE06 single point in our DFT code, 4 runs (164 atoms): 477 to 692 s each on 16 vCPUs (AMD EPYC, Intel Xeon)."]}